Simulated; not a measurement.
{"formula": "Mg3AgZn8", "space_group": "P3m1", "property": "electric field gradients and quadrupole couplings", "method": {"name": "r²SCAN", "program": "dft", "known_error": "In our tests on 74 crystals, 83 quadrupole couplings of various elements lay typically 10% from the measured ones, and within 25% four times in five, though small ones can be far off."}, "notes": ["The gradients are for atoms at rest. Vzz is the tensor's principal value of largest size. A coupling is the size of eQVzz/h, for the isotope's tabulated quadrupole moment Q (Stone, IAEA, INDC(NDS)-0833, 2021). A site's number counts its element's sites in the structure's order."], "caution": "Some of these results are doubtful; see the notes after them.", "structure": {"cell": {"a": 5.075, "c": 8.456}, "sites": [["Mg", "1a", 0, 0, 0], ["Mg", "1a", 0, 0, 0.3769], ["Mg", "1b", "1/3", "2/3", 0.5082], ["Ag", "1b", "1/3", "2/3", 0.8749], ["Zn", "1c", "2/3", "1/3", 0.4442], ["Zn", "1c", "2/3", "1/3", 0.9427], ["Zn", "3d", 0.4976, 0.5024, 0.1919], ["Zn", "3d", 0.8357, 0.1643, 0.6939]], "relaxed_in": "r²SCAN", "starting_structure": "a calculated one from the Alexandria database"}, "values": {"sites": {"Mg1": {"Vzz_1e21_V_per_m2": 0.08, "asymmetry": 0.0, "isotope": "25Mg", "quadrupole_coupling_size_MHz": 0.402, "highest_NQR_line_MHz": 0.12}, "Mg2": {"Vzz_1e21_V_per_m2": 0.33, "asymmetry": 0.0, "isotope": "25Mg", "quadrupole_coupling_size_MHz": 1.61, "highest_NQR_line_MHz": 0.482}, "Mg3": {"Vzz_1e21_V_per_m2": 0.46, "asymmetry": 0.0, "isotope": "25Mg", "quadrupole_coupling_size_MHz": 2.2, "highest_NQR_line_MHz": 0.66}, "Ag": {"Vzz_1e21_V_per_m2": 1.88, "asymmetry": 0.0}, "Zn1": {"Vzz_1e21_V_per_m2": -2.17, "asymmetry": 0.0, "Vzz_axis": "along c", "isotope": "67Zn", "quadrupole_coupling_size_MHz": 6.4, "highest_NQR_line_MHz": 1.92}, "Zn2": {"Vzz_1e21_V_per_m2": -4.36, "asymmetry": 0.0, "Vzz_axis": "along c", "isotope": "67Zn", "quadrupole_coupling_size_MHz": 12.9, "highest_NQR_line_MHz": 3.86}, "Zn3": {"Vzz_1e21_V_per_m2": -1.92, "asymmetry": 0.18, "Vzz_axis": "at 32° to its shortest bond (to Zn)", "isotope": "67Zn", "quadrupole_coupling_size_MHz": 5.68, "highest_NQR_line_MHz": 1.69}, "Zn4": {"Vzz_1e21_V_per_m2": -2.56, "asymmetry": 0.48, "Vzz_axis": "at right angles to c", "isotope": "67Zn", "quadrupole_coupling_size_MHz": 7.54, "highest_NQR_line_MHz": 2.17}}}, "ground_state": {"method": "r²SCAN", "program": "dft", "energy_above_hull_meV_per_atom": 0, "magnetic_order": "none"}, "notes_on_the_results": {"notes": ["At Zn3, a coarser mesh of k-points changes the gradient by 6%.", "At Zn4, a coarser mesh of k-points changes the gradient by 12%.", "At Mg1, Mg2, Mg3 and Ag, a coarser mesh of k-points may change the gradient by up to a quarter, or by 0.04 × 10²¹ V/m² where it is small."]}, "run_times": {"this_property": ["r²SCAN single point with electric field gradients (12 atoms, 1,352 k-points): 28 s on 16 vCPUs (AMD EPYC).", "r²SCAN single point with electric field gradients (12 atoms, 576 k-points): 47 s on 4 vCPUs (AMD EPYC).", "Together these used 11 vCPU-minutes."]}}